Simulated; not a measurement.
{"formula": "Ba5Cd2Sb5F", "space_group": "Cmcm", "property": "relaxed structure and formation energy", "method": {"name": "r²SCAN+rVV10", "program": "dft"}, "notes": ["A learned potential took the relaxation's first steps, and DFT finished it. No distortion of lower symmetry was looked for, except any that an order of spins or orbitals brings, so the crystal may be unstable against one.", "The values with spin–orbit coupling rest on a further run, with no atom moved. All the others leave it out.", "The hull is built from a list of measured and predicted phases of these elements, in the same method. Most of those were relaxed by a learned potential and then loosely by DFT, which in a few left the potential's cell as it was.", "A label such as Ba1 counts that element's sites, in the structure's order.", "The formation energy is relative to bcc Ba, hcp Cd, rhombohedral Sb and F₂ molecules.", "Our list of phases has no other structure of this formula, so none was compared."], "caution": "Some of these results are doubtful; see the notes after them.", "structure": {"cell": {"a": 4.941, "b": 23.175, "c": 15.384}, "sites": [["Ba", "4a", 0, 0, 0], ["Ba", "4c", 0, 0.0958, 0.25], ["Ba", "4c", 0, 0.8989, 0.25], ["Ba", "8f", 0, 0.2755, 0.6184], ["Cd", "8f", 0, 0.3666, 0.0897], ["Sb", "4c", 0, 0.2917, 0.25], ["Sb", "8f", 0, 0.149, 0.0088], ["Sb", "8f", 0, 0.4906, 0.1584], ["F", "4c", 0, 0.6499, 0.25]], "relaxed_in": "r²SCAN+rVV10", "before_relaxation": {"source": "a measured one from the Crystallography Open Database", "space_group": "Cmcm", "cell": {"a": 4.921, "b": 23.131, "c": 15.318}, "sites": [["Ba", "4a", 0, 0, 0], ["Ba", "4c", 0, 0.0954, 0.25], ["Ba", "4c", 0, 0.8992, 0.25], ["Ba", "8f", 0, 0.2748, 0.6182], ["Cd", "8f", 0, 0.3665, 0.0894], ["Sb", "4c", 0, 0.2922, 0.25], ["Sb", "8f", 0, 0.1489, 0.0092], ["Sb", "8f", 0, 0.49, 0.1583], ["F", "4c", 0, 0.6502, 0.25]]}}, "values": {"formation_energy_eV_per_atom": -1.454, "energy_above_hull_meV_per_atom": 0, "cohesive_energy_eV_per_atom": 3.66, "band_gap_eV": 0.0, "states_at_fermi_level_per_eV_per_atom": 0.05, "unenhanced_sommerfeld_coefficient_mJ_per_K2_per_mol_of_atoms": 0.11, "density_g_per_cm3": 5.8, "volume_Å3_per_atom": 33.88, "magnetic_order": "none", "formation_energy_with_spin_orbit_eV_per_atom": -1.456, "band_gap_with_spin_orbit_eV": 0.0, "states_at_fermi_level_with_spin_orbit_per_eV_per_atom": 0.05, "dimensions_of_bonding": 3, "is_polar": false, "nearest_neighbours_Å": {"Ba–F": 2.66, "Sb–Sb": 2.82, "Cd–Sb": 2.92, "Ba–Sb": 3.46}, "neighbours": {"Ba1": "6 Sb (2 at 3.46 and 4 at 3.48 Å) [octahedron]", "Ba2": "2 F at 2.77 Å (126° apart) and 6 Sb (4 at 3.75 and 2 at 3.91 Å) [1 more Sb at 4.54 Å]", "Ba3": "8 Sb (2 at 3.50, 4 at 3.55 and 2 at 4.13 Å) and 4 Cd at 3.57 Å", "Ba4": "1 F at 2.66 Å and 5 Sb (2 at 3.47, 1 at 3.53 and 2 at 3.55 Å)", "Cd": "4 Sb (2 at 2.92, 1 at 3.01 and 1 at 3.06 Å) and 2 Ba at 3.57 Å", "Sb1": "2 Cd at 3.01 Å (110° apart) and 6 Ba (2 at 3.50 and 4 at 3.55 Å)", "Sb2": "2 Cd at 2.92 Å (116° apart) and 6 Ba at 3.46 to 4.13 Å", "Sb3": "1 Sb at 2.82 Å, 1 Cd at 3.06 Å (Sb–Sb–Cd 110°) and 6 Ba (2 at 3.48, 2 at 3.55 and 2 at 3.75 Å)", "F": "4 Ba (2 at 2.66 and 2 at 2.77 Å) [FBa₄ tetrahedron, angles 99 to 126°]"}, "lowest_mixture_of_other_formulas": [{"formula": "Ba11Cd6Sb12", "space_group": "C2/m", "share_of_atoms": 0.724, "formation_energy_eV_per_atom": -1.043, "structure_is_from": "the Materials Project"}, {"formula": "Ba3Sb4", "space_group": "Fdd2", "share_of_atoms": 0.116, "formation_energy_eV_per_atom": -1.104, "structure_is_by_analogy": true}, {"formula": "BaF2", "space_group": "Fm-3m", "share_of_atoms": 0.115, "formation_energy_eV_per_atom": -4.222, "structure_is_from": "the Materials Project"}, {"formula": "Ba21Cd4Sb18", "space_group": "Cmce", "share_of_atoms": 0.045, "formation_energy_eV_per_atom": -1.22, "structure_is_from": "the Materials Project"}], "energy_above_that_mixture_meV_per_atom": -29}, "measured": ["Measured at 120 K: a = 4.921 Å, b = 23.131 Å and c = 15.318 Å (Saparov and Bobev, Dalton Transactions, 2010; COD 7026681). The relaxed volume is 1.0% larger. In the measured cell, the relaxed fractional coordinates put every atom within 0.02 Å of its measured place.", "Measured: volume 33.53 Å³/atom (120 K, diffraction)."], "notes_on_the_results": {"notes": ["The states at the Fermi level are averaged over about 0.1 eV. Its bands overlap so little that this average may be what gives it most of them, so they and the Sommerfeld coefficient are only rough.", "The relaxed crystal is itself among the listed phases, one from the Materials Project, and the Materials Project or the COD lists a sample in its space group.", "No moments survive from a start with parallel spins.", "Any gap is under 0.05 eV, as the valence and conduction bands touch or nearly do.", "With spin–orbit coupling it has no gap, as the valence and conduction bands touch. Without it there is none, as they touch.", "Its bands, in r²SCAN+rVV10, touch or overlap only slightly, and that functional can close a real gap."], "on_the_method": {"known_error": "On compounds with a large volume per atom in our tests, it missed measured formation enthalpies by 0.06 eV per atom and volumes by 1.7% on average. Its competing phases and elements may have used any of our builds. Put on one zero, their energies agreed within 0.13 meV per atom in nine of ten, but about one magnetic run in fifty ended in another state."}}, "run_times": {"relaxation_and_ground_state": ["The learned potential PET-MAD, first guess at the structure, which DFT may not use (26 atoms): 11 s on 4 vCPUs (AMD EPYC).", "r²SCAN+rVV10 single point, 4 runs (26 atoms): from 14 s (81 k-points, light settings) to 33 s (81 k-points, spin-polarised, light settings) on 16 vCPUs (AMD EPYC), summing to 89 s.", "r²SCAN+rVV10 relaxation (26 atoms, 81 k-points, 6 steps): 49 s on 16 vCPUs (AMD EPYC).", "r²SCAN+rVV10 single point with band energies, 3 runs (26 atoms, 81 k-points): from 35 s (bands at 16 k-points) to 47 s (bands at 27 k-points) on 16 vCPUs (AMD EPYC), summing to 2.1 min.", "r²SCAN+rVV10 single point with density of states (26 atoms, 24 k-points, 192-point k-mesh for the density of states): 66 s on 16 vCPUs (AMD EPYC).", "r²SCAN+rVV10+SOC single point with density of states (26 atoms, 24 k-points, 192-point k-mesh for the density of states): 24 min on 16 vCPUs (AMD EPYC).", "r²SCAN+rVV10+SOC single point with band energies (26 atoms, 24 k-points, bands at 14 k-points): 59 s on 16 vCPUs (AMD EPYC).", "Together these used 8.0 vCPU-hours."]}}